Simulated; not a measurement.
{"formula": "Sc6OsZn5", "space_group": "Cmmm", "property": "orbital make-up of the electronic states", "method": {"name": "r²SCAN, with Löwdin's projections of the states", "program": "our DFT code", "known_error": "In our tests on 61 crystals, our DFT code and VASP agreed within 0.05 eV on a centre and 1 point on a share nine times in ten, but another choice of orbitals often changes a share by 10 to 60% of itself, and typically moves a centre by 0.1 eV, or by 0.3 for an early metal's d and 0.7 for a metal's p."}, "notes": ["Our DFT code projects the states on free atoms' orbitals, made orthogonal by Löwdin's method, and our own script averages over energy, so counts and shares are approximate.", "A shell's centre is the mean energy of the middle 80% of its filled states, over all its element's atoms, and its marks are the means around their 10% and 90% points. Its count includes its share of the bonds, so a formally empty shell has one too.", "In our tests against measurement (in arXiv:1505.05245 and arXiv:2007.11150), r²SCAN put the d states of Zn and Cd 1.6 to 3.2 eV too high.", "Energies are from the Fermi level, and states are counted down to −12 eV, or −17 for Sc 3d and Zn 3d. A shell may have gaps between its marks, so its centre is a mean and needn't be a level. Weight in a distant band can pull a mark far out, and the centre too.", "Densities of states are of both spins, and are converged to about 5%, except beside narrow peaks and in dips. Those at the Fermi level are averaged over about 0.1 eV, so beside a steep edge they take in its tail.", "The rest of the states lies in shells that aren't named, such as most elements' outer s, or in no orbital, as between the atoms. Most metals' empty p shells aren't projected on, so their neighbours' counts and shares take in part of that weight.", "The d shell of Sc is wide enough to take in part of the neighbours' states, so its weight in the filled states and at the Fermi level can be too high.", "These states are calculated without spin–orbit coupling, which would split Os 5d."], "structure": {"cell": {"a": 4.658, "b": 13.972, "c": 6.667}, "sites": [["Sc", "4k", 0, 0, 0.2396], ["Sc", "8n", 0, 0.3376, 0.2433], ["Os", "2b", 0.5, 0, 0], ["Zn", "2c", 0.5, 0, 0.5], ["Zn", "4i", 0, 0.1664, 0], ["Zn", "4j", 0, 0.1671, 0.5]], "relaxed_in": "r²SCAN", "starting_structure": "a calculated one from the Alexandria database"}, "values": {"filled_shells": {"Sc 3d": {"electrons_per_atom": 2.1, "centre_eV": -1.72, "lower_mark_eV": -4.5, "upper_mark_eV": -0.3}, "Os 5d": {"electrons_per_atom": 7.3, "centre_eV": -2.19, "lower_mark_eV": -3.1, "upper_mark_eV": -1.3}, "Zn 3d": {"electrons_per_atom": 9.9, "centre_eV": -7.24, "lower_mark_eV": -7.4, "upper_mark_eV": -7.1}}, "states_at_the_fermi_level_per_eV_per_atom": 0.65, "mean_states_per_eV_per_atom_in_ranges_from_the_fermi_level": {"−1.5 to 0 eV": 0.66, "−0.3 to 0 eV": 0.59, "0 to 0.3 eV": 0.6, "0 to 1.5 eV": 0.6}, "shares_at_the_fermi_level_percent": {"Sc 3d": 68, "Os 5d": 3, "Zn 3d": 1, "the rest": 28}, "states_at_the_fermi_level_per_eV_per_atom_of_its_element": {"Sc 3d": 0.88, "Os 5d": 0.2, "Zn 3d": 0.017}}, "ground_state": {"method": "r²SCAN", "program": "our DFT code", "energy_above_hull_meV_per_atom": 0, "magnetic_order": "none"}, "notes_on_the_results": {"notes": ["Within 1.5 eV of the Fermi level the density of states, per eV and atom and averaged over about 0.1 eV, is highest (1.34) at the upper end of that range. Within 1.5 eV of the Fermi level it is lowest (0.17) at +0.95 eV."]}, "run_times": {"this_property": ["Our DFT code, r²SCAN single point with density of states (12 atoms, 384 k-points, 2,250-point k-mesh for the density of states): 74 s on 16 vCPUs (Intel Xeon)."]}}